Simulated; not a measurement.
{"formula": "VW2MoCr", "space_group": "P2_1/m", "property": "orbital make-up of the electronic states", "method": {"name": "r²SCAN, with Löwdin's projections of the states", "program": "our DFT code", "known_error": "In our tests on 61 crystals, our DFT code and VASP agreed within 0.05 eV on a centre and 1 point on a share nine times in ten, but another choice of orbitals often changes a share by 10 to 60% of itself, and typically moves a centre by 0.1 eV, or by 0.3 for an early metal's d and 0.7 for a metal's p."}, "notes": ["Our DFT code projects the states on free atoms' orbitals, made orthogonal by Löwdin's method, and our own script averages over energy, so counts and shares are approximate.", "A shell's centre is the mean energy of the middle 80% of its filled states, over all its element's atoms, and its marks are the means around their 10% and 90% points. Its count includes its share of the bonds, so a formally empty shell has one too.", "Energies are from the Fermi level, and states are counted down to −17 eV. A shell may have gaps between its marks, so its centre is a mean and needn't be a level. Weight in a distant band can pull a mark far out, and the centre too.", "Densities of states are of both spins, and are converged to about 5%, except beside narrow peaks and in dips. Those at the Fermi level are averaged over about 0.1 eV, so beside a steep edge they take in its tail.", "The rest of the states lies in shells that aren't named, such as most elements' outer s, or in no orbital, as between the atoms. Most metals' empty p shells aren't projected on, so their neighbours' counts and shares take in part of that weight.", "These states are calculated without spin–orbit coupling, which would split W 5d.", "The remaining notes are on the crystal's structure and ground state.", "r²SCAN puts the magnetic metals Cr, Fe and Co too low in energy beside many of their compounds, so one that has been made can seem unstable, most of all where that element is among its competing phases.", "r²SCAN can give a metal moments that are too large, or that the real one lacks, and can choose the wrong order."], "caution": "The crystal's structure or ground state is in some doubt; see the notes after the results.", "structure": {"cell": {"a": 5.083, "b": 4.351, "c": 6.693, "beta": 101.7}, "sites": [["V", "2e", 0.0454, 0.25, 0.3548], ["W", "2e", 0.4546, 0.25, 0.1507], ["W", "2e", 0.854, 0.25, 0.9476], ["Mo", "2e", 0.6509, 0.25, 0.5499], ["Cr", "2e", 0.2483, 0.25, 0.748]], "relaxed_in": "r²SCAN", "starting_structure": "a calculated one from the Alexandria database"}, "values": {"filled_shells": {"V 3d": {"electrons_per_atom": 3.8, "centre_eV": -1.85, "lower_mark_eV": -3.9, "upper_mark_eV": -0.6}, "W 5d": {"electrons_per_atom": 4.9, "centre_eV": -2.94, "lower_mark_eV": -4.9, "upper_mark_eV": -1.0}, "Mo 4d": {"electrons_per_atom": 5.3, "centre_eV": -2.68, "lower_mark_eV": -4.5, "upper_mark_eV": -1.0}, "Cr 3d": {"electrons_per_atom": 5.2, "centre_eV": -1.92, "lower_mark_eV": -4.0, "upper_mark_eV": -0.7}}, "states_at_the_fermi_level_per_eV_per_atom": 0.46, "mean_states_per_eV_per_atom_in_ranges_from_the_fermi_level": {"−1.5 to 0 eV": 1.04, "−0.3 to 0 eV": 0.46, "0 to 0.3 eV": 0.5, "0 to 1.5 eV": 0.88}, "shares_at_the_fermi_level_percent": {"W 5d": 24, "V 3d": 23, "Cr 3d": 23, "Mo 4d": 13, "the rest": 18}, "states_at_the_fermi_level_per_eV_per_atom_of_its_element": {"V 3d": 0.53, "W 5d": 0.28, "Mo 4d": 0.29, "Cr 3d": 0.53}}, "ground_state": {"method": "r²SCAN", "program": "our DFT code", "energy_above_hull_meV_per_atom": 108, "magnetic_order": "antiferromagnetic", "kind_of_order_is_decided_in_this_method": false}, "notes_on_the_results": {"notes": ["Within 1.5 eV of the Fermi level the density of states, per eV and atom and averaged over about 0.1 eV, is highest (1.74) at −1.30 eV. Within 1.5 eV of the Fermi level it is lowest (0.45) at −0.15 eV.", "The remaining notes are on the crystal's structure and ground state.", "The magnetic order is undecided, since the lowest states are too close to rank with confidence."]}, "run_times": {"this_property": ["Our DFT code, r²SCAN single point with density of states (20 atoms, 160 k-points, 1,080-point k-mesh for the density of states, spin-polarised): 3.0 min on 16 vCPUs (AMD EPYC)."]}}